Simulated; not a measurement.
{"formula": "MnCrTeO6", "space_group": "C2/c", "property": "relaxed structure and formation energy", "method": {"name": "r²SCAN+U (U = 1.7 eV on Mn and 1 eV on Cr)", "program": "dft", "known_error": "On oxides and halides with a U in our tests, it missed measured formation enthalpies by 0.03 eV per atom and volumes by 1% on average. Its competing phases and elements may have used any of our builds. Put on one zero, their energies agreed within 0.13 meV per atom in nine of ten, but about one magnetic run in fifty ended in another state."}, "notes": ["A learned potential took the relaxation's first steps, and DFT finished it. No distortion of lower symmetry was looked for, except any that an order of spins or orbitals brings, so the crystal may be unstable against one.", "The values with spin–orbit coupling rest on a further run, with no atom moved and the spins started along c. All the others leave it out.", "The hull is built from a list of measured and predicted phases of these elements, in the same method. Most of those were relaxed by a learned potential and then loosely by DFT, which in a few left the potential's cell as it was.", "The energies of the metals with a U, and of O₂, F₂ and Cl₂, each have a shift that is fitted to measured formation enthalpies.", "A label such as O1 counts that element's sites, in the structure's order.", "The formation energy is relative to Mn's fitted energy, Cr's fitted energy, trigonal Te and O₂'s fitted energy.", "Our list of phases has no other structure of this formula, so none was compared.", "In our tests on oxides, the gap in r²SCAN with a U missed measured ones by 0.5 eV on average, and was about as often too wide as too narrow.", "r²SCAN+U can choose the wrong magnetic order, or give one to a crystal that really has none.", "With a U, an order of the d orbitals can distort a crystal far more than it really does."], "caution": "Some of these results are doubtful; see the notes after them.", "structure": {"cell": {"a": 4.97, "b": 8.792, "c": 8.843, "beta": 92.13}, "sites": [["Mn", "4a", 0, 0, 0], ["Cr", "4e", 0, 0.3464, 0.25], ["Te", "4e", 0, 0.679, 0.25], ["O", "8f", 0.1616, 0.4867, 0.8696], ["O", "8f", 0.1741, 0.1627, 0.8718], ["O", "8f", 0.1867, 0.1862, 0.3654]], "relaxed_in": "r²SCAN+U (U = 1.7 eV on Mn and 1 eV on Cr)", "before_relaxation": {"source": "a calculated one from the Alexandria database", "space_group": "P-31c", "cell": {"a": 5.121, "c": 9.122}, "sites": [["Mn", "2b", 0, 0, 0], ["Cr", "2c", "1/3", "2/3", 0.25], ["Te", "2d", "2/3", "1/3", 0.25], ["O", "12i", 0.0043, 0.3568, 0.6328]]}}, "values": {"formation_energy_eV_per_atom": -1.707, "energy_above_hull_meV_per_atom": 78, "band_gap_eV": 0.21, "gap_is_direct": false, "least_direct_gap_eV": 0.33, "density_g_per_cm3": 5.69, "volume_Å3_per_atom": 10.73, "magnetic_order": "ferromagnetic", "kind_of_order_is_decided_in_this_method": false, "net_moment_μB_per_formula_unit": 7.0, "formation_energy_with_spin_orbit_eV_per_atom": -1.699, "band_gap_with_spin_orbit_eV": 0.2, "dimensions_of_bonding": 3, "is_polar": false, "nearest_neighbours_Å": {"Te–O": 1.89, "Cr–O": 1.95, "Mn–O": 2.01}, "neighbours": {"Mn": "6 O (2 at 2.01, 2 at 2.04 and 2 at 2.24 Å) [MnO₆ octahedron, uneven bonds, angles 85 to 95°]", "Cr": "6 O (2 at 1.95, 2 at 1.96 and 2 at 1.98 Å) [CrO₆ octahedron, angles 83 to 95°]", "Te": "6 O (2 at 1.89, 2 at 1.94 and 2 at 1.96 Å) [TeO₆ octahedron, angles 84 to 94°]", "O1": "1 Te at 1.96 Å, 1 Cr at 1.96 Å and 1 Mn at 2.01 Å", "O2": "1 Te at 1.94 Å, 1 Cr at 1.98 Å and 1 Mn at 2.04 Å", "O3": "1 Te at 1.89 Å, 1 Cr at 1.95 Å (Te–O–Cr 97°) and 1 Mn at 2.24 Å"}, "shortest_distances_of_other_pairs_Å": {"Mn–Cr": 3.53}, "lowest_mixture_of_other_formulas": [{"formula": "Cr2TeO6", "space_group": "P4_2/mnm", "share_of_atoms": 0.5, "formation_energy_eV_per_atom": -1.906}, {"formula": "Mn2TeO6", "space_group": "P312", "share_of_atoms": 0.5, "formation_energy_eV_per_atom": -1.665, "structure_is_from": "our own calculations"}], "energy_above_that_mixture_meV_per_atom": 78}, "notes_on_the_results": {"notes": ["The crystal's relaxation began in space group P-31c with 18 atoms in the primitive cell, and didn't keep that symmetry.", "Through its 6 O, Mn shares corners with 6 Cr and 6 Te. Through its 6 O, Cr shares edges with 3 Te, and corners with 6 Mn. Through its 6 O, Te shares edges with 3 Cr, and corners with 6 Mn.", "The magnetic order is undecided, since the lowest states are too close to rank with confidence.", "The gap depends on the order: in r²SCAN+U and on the same k-points, another state, with opposed spins and no net moment, has a gap that is 0.14 eV wider.", "Occupations of the d shells' natural orbitals, out of 1 for each spin, with U = 1 eV on Cr and 1.7 eV on Mn: Mn, majority 1.00, 0.99 × 2, 0.98, 0.55 and minority 0.18, 0.12, 0.06, 0.04 × 2; Cr, majority 0.97, 0.94 × 2, 0.33, 0.32 and minority 0.25, 0.24, 0.10, 0.09 × 2.", "The electrons with a U may settle in several states, and this is the lowest that a search found in this cell. The orbitals with a U have less symmetry than the starting structure, and the atoms were free to follow.", "The band gap is indirect, from a point near k = (0.49, 0.42, 0.35) to a point near k = (0, 0.41, 0). Both edges of the gap belong to the majority spin. The least direct gap within one spin lies at a point near k = (0, 0.08, 0). Here k is in the reciprocal axes of the conventional cell.", "Spin–orbit coupling changes the gap by at most a third, and on average narrows the direct gaps by under a third of the least one, so the bands are taken not to be inverted by it."]}, "run_times": {"relaxation_and_ground_state": ["The learned potential PET-OMat, first guess at the structure, which DFT may not use (18 atoms): 10 s on 4 vCPUs (Intel Xeon).", "r²SCAN+U single point, 11 runs (spin-polarised): from 12 s (18 atoms, 48 k-points) to 46 s (36 atoms, 16 k-points, light settings) on 4 vCPUs, summing to 4.0 min.", "r²SCAN+U single point, 37 runs (spin-polarised): from 9 s (18 atoms, 196 k-points, light settings) to 3.0 min (36 atoms, 300 k-points) on 16 vCPUs (AMD EPYC), summing to 29 min.", "r²SCAN+U search for the lowest filling of the orbitals, 3 runs (spin-polarised, light settings): from 11 s (18 atoms, 18 k-points) to 48 s (36 atoms, 12 k-points) on 4 vCPUs, summing to 85 s.", "r²SCAN+U relaxation, 13 runs (spin-polarised): from 22 s (18 atoms, 216 k-points, 2 steps) to 98 s (36 atoms, 48 k-points, 12 steps) on 16 vCPUs (AMD EPYC), summing to 13 min.", "r²SCAN+U single point, 2 runs (18 atoms, 196 k-points, spin-polarised, light settings): 15 to 26 s each on 16 vCPUs (AMD EPYC).", "r²SCAN+U single point with band energies, 4 runs (18 atoms, spin-polarised): from 7 s (60 k-points, bands at 18 k-points) to 29 s (245 k-points, bands at 191 k-points) on 16 vCPUs (AMD EPYC), summing to 78 s.", "r²SCAN+U+SOC single point with band energies, 2 runs (18 atoms, 60 k-points): 28 s (bands at 18 k-points) and 44 s (with a search for the band edges over many further k-points) on 16 vCPUs (AMD EPYC).", "Together these used 12 vCPU-hours."]}}